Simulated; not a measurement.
{"formula": "YSc5Mg4", "space_group": "P4/mmm", "property": "Bader charges", "method": {"name": "r²SCAN, with Bader's analysis of the density", "program": "our DFT code", "known_error": "In our tests on over 100 crystals, our DFT code's and VASP's mean charges of an element differed by 0.01 e in the median, and by about 0.3 e at most, in perchlorates, where our DFT code's match a calculation with all the electrons."}, "notes": ["Sites are numbered by element in the order of the structure's list, and are given only where an element's atoms differ by 0.05 e or more.", "A Bader charge is not an oxidation state: in a salt it's usually smaller, and in an alloy it also counts how the atoms share the space.", "Our own script averages the atoms' charges, and gives any maximum of the density on a bond between two like atoms of a non-metal or metalloid to those atoms.", "Electrons between the atoms, as in an electride, count as an atom's unless the density has a maximum there."], "caution": "The crystal's structure or ground state is in some doubt; see the notes after the results.", "values": {"mean_charges_e": {"Y": 0.63, "Sc": 0.63, "Mg": -0.9}, "charges_of_unlike_sites_e": {"Sc1": 0.9, "Sc2": 0.22, "Sc3": 0.9}, "mean_basin_volumes_Å3": {"Y": 25.7, "Sc": 21.0, "Mg": 28.1}, "electrons_outside_the_atoms_per_formula_unit": 0.2}, "structure": {"cell": {"a": 3.57, "c": 19.235}, "sites": [["Y", "1a", 0, 0, 0], ["Sc", "1d", 0.5, 0.5, 0.5], ["Sc", "2h", 0.5, 0.5, 0.1209], ["Sc", "2h", 0.5, 0.5, 0.3105], ["Mg", "2g", 0, 0, 0.2162], ["Mg", "2g", 0, 0, 0.4052]], "relaxed_in": "r²SCAN", "starting_structure": "a calculated one from the Alexandria database"}, "ground_state": {"method": "r²SCAN", "program": "our DFT code", "energy_above_hull_meV_per_atom": 34, "magnetic_order": "ferrimagnetic", "kind_of_order_is_decided_in_this_method": false}, "notes_on_the_results": {"notes": ["The density has maxima away from the nuclei, whose 0.20 electrons per formula unit belong to no atom.", "The remaining notes are on the crystal's structure and ground state.", "DFT often gives a metal weak moments that the real one lacks, so this one's may not be real.", "In its magnetic order, a distortion strains the crystal by up to 0.6%, which is averaged out in the structure that is given."]}, "run_times": {"this_property": ["Our DFT code, r²SCAN single point with Bader charges (20 atoms, 200 k-points, spin-polarised): 2.6 min on 16 vCPUs (AMD EPYC)."]}}